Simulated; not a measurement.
{"formula": "GdHI2", "space_group": "P6_3/mmc", "property": "refractive index and optical absorption", "method": {"name": "r²SCAN+rVV10 by independent particles, moved to HSE06's gap, without excitons, local fields, phonons or spin–orbit coupling", "program": "dft", "known_error": "We have no test on magnets, and in our tests on 54 other crystals with direct gaps over 1.2 eV, it missed the refractive index measured below the gap by 3% on average."}, "notes": ["In a magnet one shift for all transitions is crude, and those within an ion's own shell, which colour many such crystals, are missing. Local fields would lower the index and the absorption most for light polarised perpendicular to its layers. In our tests on four layered semiconductors, that index less the one within the layers was 0.2 to 0.6 too high, so a large birefringence may be half the real one, and a small one many times too small or of the wrong sign. If p, d or f levels of I form a band edge, spin–orbit coupling mixes them, which can brighten a weak or forbidden transition, though not one that parity forbids. r²SCAN+rVV10 misplaces the f levels of Gd, so the transitions from or to them are unreliable.", "Spin–orbit coupling, which is left out, narrows the band gap by an estimated 0.29 eV, and may move the onsets by as much.", "The onsets share the error of HSE06's gap. In our tests on 150 semiconductors to which it gave 1 to 4 eV, HSE06 missed the measured gap by 0.3 eV on average, and was up to about 1 eV too narrow in ionic ones.", "The remaining notes are on the crystal's structure and ground state.", "The gap of a halide in r²SCAN+rVV10 is typically 25 to 35% too narrow, by our tests.", "With spin–orbit coupling a gap in r²SCAN+rVV10 is usually too narrow, so it needn't be nearer the real one than the gap without.", "r²SCAN+rVV10 can choose the wrong magnetic order, or give one to a crystal that really has none."], "caution": "The crystal's structure or ground state is in some doubt; see the notes after the results.", "structure": {"cell": {"a": 4.02, "c": 15.451}, "sites": [["Gd", "2b", 0, 0, 0.25], ["H", "2c", "1/3", "2/3", 0.25], ["I", "4f", "1/3", "2/3", 0.6126]], "relaxed_in": "r²SCAN+rVV10", "starting_structure": "a calculated one from the Open Quantum Materials Database"}, "values": {"refractive_index_at_long_wavelengths": 2.24, "electronic_permittivity": 5.02, "refractive_index_at_589_nm": 2.32, "refractive_index_at_589_nm_by_polarisation": {"across c": 2.33, "along c": 2.31}, "birefringence_at_long_wavelengths": 0.016, "birefringence_at_589_nm": 0.024, "abbe_number": 21, "onset_of_direct_absorption_at_1_per_μm_eV": 3.95, "onset_above_band_gap_eV": 0.25, "onset_of_direct_absorption_at_10_per_μm_eV": 4.57, "direct_absorption_at_589_nm_per_μm": 0, "efficiency_of_an_ideal_solar_cell_0.5_μm_thick_by_direct_absorption_percent": 0.1}, "ground_state": {"method": "r²SCAN+rVV10", "program": "dft", "energy_above_hull_meV_per_atom": 0, "magnetic_order": "antiferromagnetic"}, "notes_on_the_results": {"notes": ["Every transition is moved up by 1.12 eV, which makes the least direct gap 3.84 eV, as in HSE06. The band gap in HSE06 is 3.70 eV, and without phonons nothing is absorbed between the two.", "The transition across r²SCAN+rVV10's least direct gap is forbidden or nearly so: its Kane energy 2|p|²/m is under 0.01 eV. The first transition at that point whose mean Kane energy is 1 eV or more lies 0.83 eV higher.", "The polarisations' onsets lie close together: their spread, from where one reaches 1 per μm to where all do, is 0.01 eV.", "Up to 11 eV, the mean ε₂, smoothed by 0.1 eV, has peaks of 8.9 at 6.6 eV, 8.8 at 7.4 eV and 5.2 at 9.9 eV.", "The remaining notes are on the crystal's structure and ground state.", "The ground state's band edges weren't searched for again with spin–orbit coupling, so its gap with that may be too wide."]}, "run_times": {"this_property": ["HSE06 single point with band energies (32 atoms, 8 k-points, bands at 5 k-points, spin-polarised): 81 s on 32 vCPUs (AMD EPYC).", "r²SCAN+rVV10 single point with independent-particle optics (32 atoms, 108 k-points, 462 bands, k·p interpolation between the k-points, spin-polarised): 8.6 min on 16 vCPUs (Intel Xeon).", "r²SCAN+rVV10 single point with independent-particle optics (32 atoms, 108 k-points, 1 k-point for the optics, 162 empty bands, spin-polarised): 6.2 min on 16 vCPUs (Intel Xeon).", "Together these used 4.7 vCPU-hours."]}}